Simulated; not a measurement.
{"molecule": "YH3", "what": "The cross section and rate for the ionisation of yttrium trihydride by electrons, with its polarisability, in the gas", "formula": "H3Y", "about": "Each species is calculated as one molecule in vacuum, in its lowest form found. Molecules are chosen to fill series, and some have never been made.", "series": ["The ions of MH3, in the gas", "The ions of YH2X, in the gas", "The ions of YX3, in the gas", "The ions of YCp₃₋ₙHₙ, in the gas", "The ions of YHₙ, in the gas", "The ions of YH₃₋ₙEtₙ, in the gas", "The ions of YH₃₋ₙ(vinyl)ₙ, in the gas", "The ions of YH₃₋ₙClₙ, in the gas", "The ions of YH₃₋ₙ(NH2)ₙ, in the gas", "The ions of YH₃₋ₙ(NHMe)ₙ, in the gas", "The ions of YH₃₋ₙ(NMe2)ₙ, in the gas", "The ions of YH₃₋ₙ(OH)ₙ, in the gas", "The ions of YH₃₋ₙ(OMe)ₙ, in the gas", "The ions of YH₃₋ₙ(OEt)ₙ, in the gas"], "method": {"structure": "The lowest form found of the neutral, a singlet, from starts that the learned potential OrbMol-v2 proposed. It was relaxed in ωB97X-D3(BJ), in PySCF.", "cross_section": "The binary-encounter-Bethe (BEB) model of Kim and Rudd (Phys. Rev. A 50, 3954), a formula with no fitted constant, on the binding and kinetic energies of Hartree–Fock orbitals from PySCF 2.15.1. Those are in def2-TZVP. The level with the largest share (100%) of the orbital that ωB97X-D3(BJ)'s ion lacks is moved to ωB97M-V's vertical ionisation energy, as is any that lies above that, and the others keep Hartree–Fock's energies, which are often too deep. The rates depend strongly on those levels, so they're rougher than the peak. It's the total over all the ions that a collision gives, but leaves out excitation followed by autoionisation. Orbitals of like energies are listed together. Atoms beyond Ne have that basis uncontracted, and SBKJC core potentials, after Huo and Kim (Chem. Phys. Lett. 319, 576). Ionisation from those cores is left out.", "on_G₀W₀'s_levels": "The same sum, on ωB97X-D3(BJ)'s orbitals in that basis, with their binding energies from PySCF's G₀W₀ (density-fitted, by analytic continuation), and with no level moved. Each estimates a band of the photoelectron spectrum, without spin–orbit coupling, though beyond about 20 eV a real band often breaks up into satellites. Levels that DFT puts deeper than 40 eV only keep DFT's energies, and are marked so. A level's make-up is Löwdin's, in the free atoms' orbitals.", "dipole_and_polarisability": "ωB97M-V without its VV10 term, in PySCF, with all electrons in x2c-TZVPPall and diffuse functions. The polarisability is the electronic part alone, from the dipole in small static fields."}, "checks_against_measurements": ["On 1 measured peak cross section of a transition metal's compound, BEB on Hartree–Fock's levels is off by 0.30 Å² (2.0%), but that is too few to judge. BEB on G₀W₀'s levels is off by 9.7%.", "The rates, and the cross sections away from the peak, aren't checked.", "On 23 measured first photoelectron bands of transition metals' compounds (mostly closed shells), G₀W₀ is off by a mean of 0.25 eV (2.6%) and at most 0.7 eV, which passes the limit of 5% that was set beforehand. Their deeper levels aren't checked.", "On 16 measured polarisabilities (of hydrides, halides, three metallocenes and OsO4), ωB97M-V is off by a mean of 0.31 Å³ (3.6%), which passes the limit of 6% that was set beforehand, as do its trends. It had no case like this one, so this counts as unchecked."], "vertical_ionisation_energy_eV": {"ωB97M-V": 9.6, "PBE0-D3(BJ)": 9.22, "r²SCAN-D4": 9.03, "B2GP-PLYP-D3(BJ)": 9.44, "CCSD(T)": 9.58}, "Hartree–Fock_orbitals_[binding_eV,kinetic_eV,electrons]": [[10.1, 15.5, 4, "moved to the ionisation energy"], [11.2, 12.0, 2], [36.3, 36.5, 6], [61.6, 24.5, 2]], "BEB_cross_section_Å²": {"10 eV": 0.166, "12 eV": 1.16, "15 eV": 2.74, "20 eV": 4.56, "30 eV": 6.22, "50 eV": 6.95, "70 eV": 6.79, "100 eV": 6.23, "200 eV": 4.58, "500 eV": 2.56, "1000 eV": 1.52}, "its_peak": {"eV": 53, "Å²": 6.95}, "BEB_rate_coefficient_for_Maxwellian_electrons_m³_per_s": {"kT = 2 eV": {"value": 5e-16, "with_the_methods'_highest_and_lowest_ionisation_energies": [5e-16, 7.1e-16]}, "kT = 3 eV": {"value": 3.4e-15, "with_the_methods'_highest_and_lowest_ionisation_energies": [3.4e-15, 4.4e-15]}, "kT = 5 eV": {"value": 1.7e-14, "with_the_methods'_highest_and_lowest_ionisation_energies": [1.7e-14, 2.1e-14]}, "kT = 10 eV": {"value": 6.9e-14, "with_the_methods'_highest_and_lowest_ionisation_energies": [6.9e-14, 7.8e-14]}}, "on_G₀W₀'s_levels": {"G₀W₀_levels_[binding_eV,kinetic_eV,electrons,make-up]": [[9.6, 16.4, 4, "73% H 1s, 21% Y 4d"], [10.7, 12.4, 2, "57% H 1s, 32% Y 5s"], [33.1, 36.2, 4, "98% Y 4p"], [34.0, 36.7, 2, "100% Y 4p"], [54.7, 24.6, 2, "98% Y 4s", "DFT's"]], "BEB_cross_section_Å²": {"10 eV": 0.155, "12 eV": 1.23, "15 eV": 2.83, "20 eV": 4.65, "30 eV": 6.32, "50 eV": 7.13, "70 eV": 7.0, "100 eV": 6.43, "200 eV": 4.74, "500 eV": 2.65, "1000 eV": 1.57}, "its_peak": {"eV": 54, "Å²": 7.14}, "BEB_rate_coefficient_for_Maxwellian_electrons_m³_per_s": {"kT = 2 eV": 5.2e-16, "kT = 3 eV": 3.5e-15, "kT = 5 eV": 1.8e-14, "kT = 10 eV": 7.1e-14}, "agreement": "Its first level, at 9.62 eV, is within 1% of ωB97M-V's vertical ionisation energy without its spin–orbit shift. Its peak is 3% above that on Hartree–Fock's levels, and its rate at kT = 3 eV is 3% above theirs."}, "in_ωB97M-V": {"dipole_moment_D": 0.27, "mean_polarisability_Å³": 7.7}, "atoms_in_ωB97X-D3(BJ)_Å": "Y 0.000 0.000 0.000; H -1.288 -0.832 -1.272; H 1.928 -0.497 -0.067; H -0.623 1.400 1.274", "run_times": ["ωB97X-D3(BJ) relaxations of a neutral species, with its vibrations, and its single points in four functionals and with spin–orbit coupling, and its ions at that structure, its Hartree–Fock orbitals and its dipole in small fields, in PySCF (4 atoms): 75 s on 4 vCPUs (AMD EPYC).", "ωB97X-D3(BJ) single points of a neutral and its cation, with the neutral's Hartree–Fock orbitals and G0W0 levels, in PySCF (4 atoms): 14 s on 4 vCPUs (Intel Xeon)."]}